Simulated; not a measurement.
{"formula": "Sr2AlNbO6", "space_group": "Fm-3m", "property": "relaxed structure and ground state", "method": {"name": "r²SCAN+D3", "program": "dft", "in_general": "The crystal is relaxed with density functional theory in a plane-wave PAW code, using r²SCAN+D3, with spin. That is r²SCAN, a meta-GGA functional, with the D3(BJ) correction for dispersion forces. DFT starts from a learned potential's guess (PET-MAD or PET-OMat) where that lies near the starting structure, and from the starting structure too where the guess goes far. A few collinear magnetic orders are tried wherever a moment survives, and the relaxation keeps the starting symmetry unless such an order lowers it. All this is at 0 K, for perfectly ordered crystals, without zero-point energy, spin–orbit coupling or a Hubbard U. D3 adds an attraction between pairs of atoms, whose strength goes by their elements and their numbers of neighbours. It is used with Becke–Johnson damping and without its three-body term. D4 has one, but its pair terms differ too, since they depend on charges and have other fitted numbers. In the binding between layers, chains or molecules, that difference outweighed the triples in about half of 38 crystals that we compared. For some elements the pairs' strength can change abruptly with the number of neighbours, which put steps of up to 75 meV per atom in the energies of their measured crystals as we scaled the cells. Such steps turned up with Cr, Mn, Fe, Co, Ni, Ge, Mo, Tc, Ru, Pd, In, Sn, W, Re, Tl and Pb, though seldom with some of them."}, "structure": {"cell": {"a": 7.764}, "sites": [["Sr", "8c", 0.25, 0.25, 0.25], ["Al", "4a", 0, 0, 0], ["Nb", "4b", 0.5, 0.5, 0.5], ["O", "24e", 0.2453, 0, 0]], "relaxed_in": "r²SCAN+D3", "starting_structure": "a calculated one from the Materials Cloud three-dimensional crystals database, as copied in the data set Massive Atomic Diversity", "before_relaxation": {"space_group": "Fm-3m", "cell": {"a": 7.768}, "sites": [["Sr", "8c", 0.25, 0.25, 0.25], ["Al", "4a", 0, 0, 0], ["Nb", "4b", 0.5, 0.5, 0.5], ["O", "24e", 0.2455, 0, 0]]}}, "values": {"volume_Å3_per_atom": 11.7, "density_g_per_cm3": 5.55, "formation_energy_eV_per_atom": -3.347, "band_gap_eV": 3.51, "least_direct_gap_eV": 3.51, "magnetic_order": "none"}, "notes_on_the_results": {"notes": ["Relaxed Sr₂AlNbO₆: space group Fm-3m, 10 atoms in the primitive cell, 11.70 Å³ per atom, 5.55 g/cm³", "Neighbours: Sr has 12 O at 2.75 Å [SrO₁₂ cuboctahedron]. Al has 6 O at 1.90 Å [AlO₆ octahedron]. Nb has 6 O at 1.98 Å [NbO₆ octahedron]. O has 1 Al at 1.90 Å, 1 Nb at 1.98 Å (Al–O–Nb 180°) and 4 Sr at 2.75 Å. The shortest Sr–Al distance is 3.36 Å, Sr–Nb 3.36 Å, Sr–Sr 3.88 Å and Al–Nb 3.88 Å.", "Formation energy: −3.347 eV per atom, from fcc Sr (space group Fm-3m, ferromagnetic in r²SCAN+D3, unlike the real metal; the moments lower it by about 8 meV per atom), fcc Al (space group Fm-3m), bcc Nb (space group Im-3m) and O₂ molecules.", "Magnetism: no moments survive from a start with parallel spins.", "Band gap (r²SCAN+D3): 3.51 eV, direct, at Γ."]}, "run_times": {"this_calculation": ["r²SCAN+D3 single point, 2 runs (10 atoms): 3 s (7×7×7 k-mesh) and 4 s (4×4×4 k-mesh, spin-polarised) on 4 vCPUs (AMD EPYC).", "r²SCAN+D3 relaxation (10 atoms, 4×4×4 k-mesh, 6 steps): 4 s on 4 vCPUs (AMD EPYC).", "r²SCAN+D3 single point with band energies, 2 runs (10 atoms, 5×5×5 k-mesh): 3 s (bands at 2 k-points) and 4 s (bands at 32 k-points) on 4 vCPUs (AMD EPYC).", "s-dftd3, D3 dispersion energies at several volumes (10 atoms): 1 s on 4 vCPUs (AMD EPYC).", "Together these used 76 vCPU-seconds."]}}